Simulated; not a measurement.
{"formula": "K4FeNp3O12", "space_group": "Im-3m", "property": "relaxed structure and formation energy", "method": {"name": "r²SCAN", "program": "dft", "known_error": "On compounds of Pa to Cm in our tests, with or without rVV10, it missed over 50 measured formation enthalpies by 0.07 to 0.08 eV per atom and 147 volumes by 2.2% on average."}, "notes": ["A learned potential took the relaxation's first steps, and DFT finished it. No distortion of lower symmetry was looked for, except any that an order of spins or orbitals brings, so the crystal may be unstable against one.", "The values with spin–orbit coupling rest on a further run, with no atom moved and the spins started along c. All the others leave it out. With Pa to Cm we haven't tested the coupling's effect on the formation energy against measurement, and it can differ much between functionals and between programs.", "The hull is built from a list of measured and predicted phases of these elements, in the same method. Most of those were relaxed by a learned potential and then loosely by DFT, which in a few left the potential's cell as it was.", "In our tests the cohesive energies of 22 transition metals missed by 0.4 eV per atom on average, and a compound carries its elements' errors in proportion.", "In our tests the cohesive energies of Th to Cm missed by up to 1 eV per atom.", "The states at the Fermi level are averaged over about 0.1 eV.", "A label such as O1 counts that element's sites, in the structure's order.", "Our list of phases has no other structure of this formula, so none was compared.", "A partly filled 5f shell has several states in r²SCAN, and a calculation can end in one that is up to 0.1 eV per atom above the lowest, with another gap and another ranking of the magnetic orders.", "The moments on neptunium are the spins alone, without the orbital moment, which opposes the spin and is usually as large or larger. The real moments on neptunium, and their order, may be quite different, or they may vanish.", "Neptunium has no stable isotope, so this crystal is radioactive.", "Without a U, r²SCAN can turn an insulating oxide or halide with moments into a metal.", "r²SCAN can give a metal moments that are too large, or that the real one lacks, and can choose the wrong order."], "values": {"formation_energy_eV_per_atom": -2.662, "energy_above_hull_meV_per_atom": 51, "cohesive_energy_eV_per_atom": 5.42, "band_gap_eV": 0.0, "states_at_fermi_level_per_eV_per_atom": 0.24, "unenhanced_sommerfeld_coefficient_mJ_per_K2_per_mol_of_atoms": 0.56, "density_g_per_cm3": 6.28, "volume_Å3_per_atom": 14.74, "magnetic_order": "antiferromagnetic", "kind_of_order_is_decided_in_this_method": true, "net_moment_μB_per_formula_unit": 0.0, "formation_energy_with_spin_orbit_eV_per_atom": -2.701, "band_gap_with_spin_orbit_eV": 0.0, "states_at_fermi_level_with_spin_orbit_per_eV_per_atom": 0.39, "dimensions_of_bonding": 3, "is_polar": false, "nearest_neighbours_Å": {"Np–O": 1.98, "Fe–O": 2.21, "K–O": 2.96}, "neighbours": {"K": "12 O (6 at 2.96 and 6 at 2.97 Å) [KO₁₂ cuboctahedron]", "Fe": "6 O at 2.21 Å [FeO₆ octahedron]", "Np": "6 O (2 at 1.98 and 4 at 2.10 Å) [NpO₆ octahedron]", "O1": "2 Np at 2.10 Å (180° apart) and 4 K at 2.96 Å", "O2": "1 Np at 1.98 Å, 1 Fe at 2.21 Å and 4 K at 2.97 Å"}, "shortest_distances_of_other_pairs_Å": {"K–Fe": 3.63, "K–Np": 3.63}, "lowest_mixture_of_other_formulas": [{"formula": "K2NpO4", "space_group": "I4/mmm", "share_of_atoms": 0.525, "formation_energy_eV_per_atom": -2.722, "structure_is_from": "the Materials Project"}, {"formula": "K2Np2O7", "space_group": "Imma", "share_of_atoms": 0.275, "formation_energy_eV_per_atom": -2.895, "structure_is_from": "Alexandria"}, {"formula": "Fe2O3", "space_group": "R-3c", "share_of_atoms": 0.125, "formation_energy_eV_per_atom": -1.688, "structure_is_from": "the Materials Project"}, {"formula": "NpO2", "space_group": "Fm-3m", "share_of_atoms": 0.075, "formation_energy_eV_per_atom": -3.689, "structure_is_from": "the Materials Project"}], "energy_above_that_mixture_meV_per_atom": 51}, "structure": {"cell": {"a": 8.385}, "sites": [["K", "8c", 0.25, 0.25, 0.25], ["Fe", "2a", 0, 0, 0], ["Np", "6b", 0, 0.5, 0.5], ["O", "12d", 0.25, 0, 0.5], ["O", "12e", 0.2636, 0, 0]], "relaxed_in": "r²SCAN", "before_relaxation": {"source": "a calculated one from the Alexandria database", "space_group": "Im-3m", "cell": {"a": 8.416}, "sites": [["K", "8c", 0.25, 0.25, 0.25], ["Fe", "2a", 0, 0, 0], ["Np", "6b", 0, 0.5, 0.5], ["O", "12d", 0.25, 0, 0.5], ["O", "12e", 0.2551, 0, 0]]}}, "notes_on_the_results": {"notes": ["Through its 6 O, Fe shares corners with 6 Np. Through its 6 O, Np shares corners with 2 Fe and 4 Np (Np–O–Np 180°). That count leaves out K.", "The formation energy is relative to bcc K, ferromagnetic bcc Fe, α-Np and O₂ molecules.", "The starting structure's symmetry leaves electrons in a partly filled degenerate level, so strains that split it were tried too, and led to this state.", "A distortion to a lower symmetry strains the crystal by up to 0.9% and shifts atoms by up to 0.09 Å, which is averaged out in the structure that is given. Before that averaging, Fe has 6 O (2 at 2.10 and 4 at 2.27 Å); 1/3 of Np has 6 O (2 at 2.05 and 4 at 2.07 Å) and 2/3 has 6 O (2 at 1.95, 2 at 2.08 and 2 at 2.14 Å).", "Any gap is under 0.05 eV. Its Fermi level lies about 0.2 eV above a gap of about 1.5 eV, with 2 electrons between them for every 40 atoms. A functional without exact exchange, or a high symmetry, can spread out a carrier that the real crystal traps. r²SCAN puts the filled 5f levels of neptunium too high and the empty ones too low, which can close a gap."]}, "run_times": {"relaxation_and_ground_state": ["The learned potential PET-OMat, first guess at the structure, which DFT may not use (20 atoms): 6 s on 4 vCPUs (AMD EPYC).", "r²SCAN single point, 12 runs: from 32 s (20 atoms, 4×4×4 k-mesh, spin-polarised, light settings) to 2.0 min (20 atoms, 4×4×4 k-mesh, light settings) on 4 vCPUs (Intel Xeon), summing to 11 min.", "r²SCAN single point, 13 runs (spin-polarised): from 25 s (20 atoms, 7×7×7 k-mesh) to 34 min (80 atoms, 128 k-points) on 16 vCPUs (Intel Xeon), summing to 55 min.", "r²SCAN relaxation, 8 runs (spin-polarised): from 58 s (20 atoms, 5×5×5 k-mesh, 6 steps) to 3.0 h (80 atoms, 48 k-points, 15 steps) on 16 vCPUs (Intel Xeon), summing to 3.9 h.", "r²SCAN single point with band energies (40 atoms, 150 k-points, bands at 62 k-points, spin-polarised): 3.4 min on 16 vCPUs (Intel Xeon).", "r²SCAN single point with density of states (40 atoms, 36 k-points, 288-point k-mesh for the density of states, spin-polarised): 60 s on 16 vCPUs (Intel Xeon).", "r²SCAN+SOC single point with density of states (40 atoms, 36 k-points, 288-point k-mesh for the density of states): 30 min on 16 vCPUs (Intel Xeon).", "Together these used 88 vCPU-hours."]}}